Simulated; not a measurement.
{"formula": "La2O2Se", "space_group": "I4/mmm", "property": "dielectric response", "method": {"name": "r²SCAN perturbation theory, at 0 K", "program": "dft", "known_error": "In our tests against measurements, in r²SCAN, electronic permittivities of main-group and closed-shell compounds were typically 4% too high (65 crystals), and static ones from 20 to 40 were 16% off (20, mostly measured at room temperature)."}, "notes": ["The indices and the reflectance, at normal incidence, hold well below the gap and above the vibrations, and the polarisability is by Clausius and Mossotti's relation. A single permittivity is a mean over directions, and the single index and the reflectance follow from the mean electronic permittivity. The principal indices are listed lowest first, and the birefringence is their spread.", "Tensors have x along a and y in the plane of a and b, and a Born tensor is that of the atom at its site's listed position, with a row for each direction of the field.", "The listed frequencies are harmonic, at Γ and transverse, with each degenerate set given once. Stability away from Γ wasn't calculated.", "The remaining notes are on the crystal's structure and ground state.", "The gap in r²SCAN is typically 20 to 30% too narrow, by our tests."], "caution": "Some of these results are doubtful; see the notes after them.", "values": {"static_permittivity": 25.0, "electronic_permittivity": 5.55, "ionic_permittivity": 19.4, "refractive_index": 2.36, "principal_refractive_indices": [2.267, 2.4, 2.4], "birefringence": 0.133, "reflectance_below_the_gap": 0.163, "electronic_polarisability_Å3_per_formula_unit": 14.9, "static_permittivity_tensor": [[29.0, 0, 0], [0, 29.0, 0], [0, 0, 17.0]], "electronic_permittivity_tensor": [[5.76, 0, 0], [0, 5.76, 0], [0, 0, 5.14]], "born_charges_e": [{"site": "La", "mean": 4.29, "tensor": [[4.46, 0, 0], [0, 4.46, 0], [0, 0, 3.95]]}, {"site": "O", "mean": -3.0, "tensor": [[-3.06, 0, 0], [0, -3.06, 0], [0, 0, -2.86]]}, {"site": "Se", "mean": -2.59, "tensor": [[-2.79, 0, 0], [0, -2.79, 0], [0, 0, -2.18]]}], "infrared_active_frequencies_cm-1": [72, 103, 307, 438], "permittivity_that_each_adds": [10.8, 3.04, 4.64, 0.91], "other_optical_frequencies_cm-1": [113, 209, 304, 447], "highest_polar_longitudinal_frequency_cm-1": 549}, "structure": {"cell": {"a": 4.024, "c": 12.777}, "sites": [["La", "4e", 0, 0, 0.3473], ["O", "4d", 0, 0.5, 0.25], ["Se", "2a", 0, 0, 0]], "relaxed_in": "r²SCAN", "starting_structure": "a calculated one from the Alexandria database"}, "ground_state": {"method": "r²SCAN", "program": "dft", "energy_above_hull_meV_per_atom": 0, "magnetic_order": "none"}, "notes_on_the_results": {"notes": ["The k-mesh may be coarse for the vibrations. It wasn't refined further, since a small error in their forces would change the static permittivity by under 4%.", "Of the 19.4 that the ions add to the mean permittivity, 10.8 comes from the vibration at 72 cm⁻¹ (kinetic energy 79% Se and 20% La), 4.64 from that at 307 cm⁻¹ (91% O) and 3.04 from that at 103 cm⁻¹ (78% Se and 22% La). The polar vibrations' mean frequency, weighted by what each adds and taken over inverse squares, is 90 cm⁻¹.", "The lowest optical vibration's kinetic energy is 79% Se and 20% La, and the highest one's 100% O.", "The structure's symmetry forbids piezoelectricity."]}, "run_times": {"this_property": ["r²SCAN DFPT Γ-point phonons, permittivity and Born charges with their ground state (5 atoms, 100 k-points, further k-points of its own for the field's response): 54 s on 4 vCPUs (Intel Xeon)."]}}